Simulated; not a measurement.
{"formula": "Ge3F8", "space_group": "P2_1/c", "property": "electric field gradients and quadrupole couplings", "method": {"name": "r²SCAN+rVV10", "program": "dft", "known_error": "In our tests on 74 crystals, 83 quadrupole couplings of various elements lay typically 10% from the measured ones, and within 25% four times in five, though small ones can be far off."}, "notes": ["The gradients are for atoms at rest. Vzz is the tensor's principal value of largest size. A coupling is the size of eQVzz/h, for the isotope's tabulated quadrupole moment Q (Stone, IAEA, INDC(NDS)-0833, 2021). A site's number counts its element's sites in the structure's order.", "The remaining notes are on the crystal's structure and ground state.", "The gap of a halide in r²SCAN+rVV10 is typically 25 to 35% too narrow, by our tests."], "structure": {"cell": {"a": 4.86, "b": 5.039, "c": 12.605, "beta": 111.89}, "sites": [["Ge", "2a", 0, 0, 0], ["Ge", "4e", 0.3747, 0.0926, 0.3317], ["F", "4e", 0.0158, 0.5602, 0.3623], ["F", "4e", 0.219, 0.6952, 0.0584], ["F", "4e", 0.3317, 0.1867, 0.0375], ["F", "4e", 0.4127, 0.0799, 0.752]], "relaxed_in": "r²SCAN+rVV10", "starting_structure": "a calculated one from the Materials Project"}, "values": {"sites": {"Ge1": {"Vzz_1e21_V_per_m2": 8.83, "asymmetry": 0.36, "Vzz_axis": "towards a neighbouring F", "isotope": "73Ge", "quadrupole_coupling_size_MHz": 41.8, "highest_NQR_line_MHz": 6.9}, "Ge2": {"Vzz_1e21_V_per_m2": -12.7, "asymmetry": 0.2, "Vzz_axis": "at 42° to its shortest bond (to F)", "isotope": "73Ge", "quadrupole_coupling_size_MHz": 60.1, "highest_NQR_line_MHz": 9.98}, "F1": {"Vzz_1e21_V_per_m2": 14.3, "asymmetry": 0.08}, "F2": {"Vzz_1e21_V_per_m2": 15.0, "asymmetry": 0.21}, "F3": {"Vzz_1e21_V_per_m2": 15.5, "asymmetry": 0.06}, "F4": {"Vzz_1e21_V_per_m2": 14.5, "asymmetry": 0.26}}}, "ground_state": {"method": "r²SCAN+rVV10", "program": "dft", "energy_above_hull_meV_per_atom": 0, "magnetic_order": "none"}, "notes_on_the_results": {"notes": ["By Löwdin's projections, Ge1's p orbital along the axis of Vzz holds 0.46 electrons, and the two across it 0.47 each on average; Ge2's p orbital along the axis of Vzz holds 0.51 electrons, and the two across it 0.31 each on average. These counts move charge from anions to cations, so they compare only between sites with like neighbours, and to about 0.03 electron. So small an imbalance says little about the gradient."]}, "run_times": {"this_property": ["r²SCAN+rVV10 single point with electric field gradients (22 atoms, 128 k-points): 10 s on 16 vCPUs (AMD EPYC).", "r²SCAN+rVV10 single point (22 atoms, 128 k-points): 14 s on 16 vCPUs (AMD EPYC).", "Together these used 6.4 vCPU-minutes."]}}